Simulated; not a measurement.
{"formula": "Ca7Ge2NbN9", "space_group": "P2_1/m", "property": "vacancy", "of": {"defect": "Ge vacancy", "site": ["Ge", "2e", 0.5445, 0.25, 0.7211], "charge": 0}, "method": {"name": "r²SCAN supercell, relaxed in a fixed cell", "program": "dft", "known_error": "In 25 pure metals the vacancy's energy was 0.3 eV from the measured one on average and up to 1.1 eV off, and five vacancies other than O's in compounds with a gap were 0.2 to 1.1 eV too low; no alloy or metallic compound was checked, and of magnetic compounds only two oxides, whose O vacancies were 0.3 and 0.9 eV too high."}, "notes": ["It is in a supercell of 76 atoms that repeats every 10.6 Å.", "In the compound the chemical potential of Ge is at most its element's, and wherever it is lower, the vacancy costs less by as much.", "Only the neutral defect was calculated, though in a crystal with a gap a charged one may cost less.", "An element's sites are numbered in the order in which the structure lists them.", "The remaining notes are on the crystal's structure and ground state.", "The gap in r²SCAN is typically 20 to 30% too narrow, by our tests."], "values": {"formation_energy_with_its_atom_put_in_its_element_eV": 3.52, "element_as": "Ge (space group Fd-3m)", "change_of_net_moment_muB": 0.0}, "structure": {"cell": {"a": 6.064, "b": 10.076, "c": 9.06, "beta": 92.86}, "sites": [["Ca", "2e", 0.0869, 0.25, 0.2006], ["Ca", "4f", 0.0687, 0.5767, 0.1701], ["Ca", "4f", 0.2482, 0.0769, 0.5063], ["Ca", "4f", 0.4288, 0.5602, 0.835], ["Ge", "2e", 0.3202, 0.25, 0.945], ["Ge", "2e", 0.5445, 0.25, 0.7211], ["Nb", "2e", 0.7219, 0.25, 0.4355], ["N", "2e", 0.2301, 0.25, 0.7361], ["N", "2e", 0.4444, 0.25, 0.3316], ["N", "2e", 0.6371, 0.25, 0.9274], ["N", "4f", 0.117, 0.6011, 0.6575], ["N", "4f", 0.2275, 0.0926, 0.0246], ["N", "4f", 0.36, 0.6042, 0.3747]], "relaxed_in": "r²SCAN", "starting_structure": "a guess, made by putting other elements into another crystal's structure, and relaxing or resizing it with learned potentials"}, "ground_state": {"method": "r²SCAN", "program": "dft", "energy_above_hull_meV_per_atom": 0, "magnetic_order": "none"}, "notes_on_the_results": {"notes": ["Of the sites that DFT relaxed, the cheapest is Ge2. With no atom moved, it would take 8.66 eV in a run without spin, and perhaps far less with spin.", "Relaxing moves the nearest atoms: 4 N by between 0.31 Å inwards and 0.44 Å outwards. That counts only the distance from the site, and the whole move is up to 1.78 Å. The distances that shorten by 0.4 Å or more, to under 3.6 Å, are 1 N–N from 2.94 to 1.25 Å, 2 Ca–N from 2.92 to 2.44 Å, 1 Ca–N from 4.07 to 2.45 Å, 1 Ca–N from 3.59 to 3.17 Å, 1 Ca–N from 4.96 to 3.59 Å, 1 N–N from 3.95 to 2.90 Å and 1 more, which may include new bonds.", "The crystal's gap in r²SCAN is 2.63 eV, and the vacancy leaves 2.0 electrons in it, about 0.5 eV above the valence band, and 2.0 empty states in it, about 1.4 eV above the valence band. Further filled levels lie up to about 0.1 eV above the valence band.", "A learned potential (PET-OMat) gave DFT its first guesses. It also pushed the atoms around this vacancy to look for other minima, and the lowest that it reached in that way led DFT to the form that counts. Such a search can miss a still lower one. 18 further starting structures for DFT had a new bond or two between the vacancy's anions, or one anion moved into the empty site. Those gave no clearly lower form. Also relaxed: Ge2 from a starting structure with bonded anions, 0.20 eV higher (its largest move is N's 1.23 Å, its shortest new contact is N–N at 1.25 Å and its highest filled level lies about 0.6 eV above the valence band); Ge2 from a starting structure with an anion in the empty site, 0.26 eV higher (its largest move is N's 2.23 Å, its shortest new contact is N–N at 1.33 Å and its highest filled level lies about 1.1 eV above the valence band); Ge2 from the undistorted crystal, 0.27 eV higher (its largest move is N's 0.97 Å, its shortest new contact is N–N at 1.26 Å and its highest filled level lies about 0.5 eV above the valence band); Ge2 from a starting structure with an anion in the empty site, 0.40 eV higher; Ge2 from a starting structure with bonded anions, 0.43 eV higher; Ge1 from a starting structure with an anion in the empty site, 0.64 eV higher; Ge1 from a pushed guess, 0.82 eV higher; Ge1 from a starting structure with bonded anions, 0.82 eV higher; Ge1 from a starting structure with an anion in the empty site, 0.95 eV higher; Ge1 from a starting structure with bonded anions, 0.97 eV higher; Ge1 from the undistorted crystal, 0.98 eV higher; Ge1 from a starting structure with an anion in the empty site, 1.21 eV higher; and 5 more."]}, "run_times": {"this_property": ["The learned potential PET-OMat, relaxations of a supercell with a vacancy (75 atoms, 2 defect positions): 1.8 min on 16 vCPUs (AMD EPYC).", "r²SCAN relaxation in a fixed cell, 31 runs (9 k-points): from 44 s (75 atoms, 7 steps) to 3.9 min (75 atoms, 13 steps) on 16 vCPUs, summing to 46 min.", "r²SCAN single point, 50 runs: from 12 s (38 atoms, 32 k-points) to 5.7 min (75 atoms, 9 k-points, spin-polarised) on 16 vCPUs, summing to 55 min.", "r²SCAN single point (38 atoms, 18 k-points): 19 s on 4 vCPUs (AMD EPYC).", "Together these used 27 vCPU-hours.", "Its runs, timed or not, include those on the perfect crystal, but not any shared ones behind its element's energy."]}}